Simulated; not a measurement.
{"formula": "Cs2Co3F8", "space_group": "C2/m", "property": "band gap", "method": {"name": "HSE06, without phonons or spin–orbit coupling", "program": "dft", "known_error": "In our tests on 44 magnetic insulators of 3d metals, HSE06 missed the measured gap, mostly an edge of absorption, by 0.7 eV on average, and was usually too wide."}, "notes": ["The least direct gap is taken within one spin.", "HSE06's band edges were sought on its k-mesh, at points where the ground state's bands lie at or near their edges, and where its own levels pointed to a narrower gap. So a place that symmetry doesn't fix is usually taken from those bands, and is only rough.", "Excitations within a partly filled d shell can absorb light far below this gap.", "Coordinates of k are in the reciprocal axes of the conventional cell.", "The remaining notes are on the crystal's structure and ground state.", "r²SCAN+U can choose the wrong magnetic order, or give one to a crystal that really has none."], "caution": "The crystal's structure or ground state is in some doubt; see the notes after the results.", "values": {"band_gap_eV": 4.7, "gap_type": "between opposite spins", "valence_top_at": "zone-boundary point k = (0, 0, 0.5)", "conduction_bottom_at": "Γ", "least_direct_gap_eV": 4.87, "least_direct_gap_at": "near k = (0, 0.2, 0.5)", "sizes_of_the_largest_moments_within_atomic_spheres_μB": {"Co": 2.65}}, "structure": {"cell": {"a": 13.778, "b": 6.407, "c": 5.502, "beta": 107.98}, "sites": [["Cs", "4i", 0.2757, 0, 0.8171], ["Co", "2a", 0, 0, 0], ["Co", "4h", 0, 0.254, 0.5], ["F", "4i", 0.0812, 0, 0.4], ["F", "4i", 0.4074, 0, 0.5128], ["F", "8j", 0.0786, 0.2179, 0.8746]], "relaxed_in": "r²SCAN+U (U = 2.3 eV on Co)", "starting_structure": "a calculated one from the Alexandria database"}, "ground_state": {"method": "r²SCAN+U", "program": "dft", "energy_above_hull_meV_per_atom": 44, "band_gap_eV": 3.66, "magnetic_order": "ferromagnetic", "kind_of_order_is_decided_in_this_method": false}, "notes_on_the_results": {"notes": ["The valence top is in the minority spin, and the conduction bottom in the other.", "The remaining notes are on the crystal's structure and ground state.", "The magnetic order is undecided, since the lowest states are too close to rank with confidence."]}, "run_times": {"this_property": ["HSE06 single point with band energies (13 atoms, 30 k-points, bands at 5 k-points, spin-polarised): 46 s on 16 vCPUs (Intel Xeon)."]}}